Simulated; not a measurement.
{"formula": "NiPtTeO6", "space_group": "P4_2nm", "property": "magnetic ground state among collinear orders", "method": {"name": "r²SCAN+U (U = 2.4 eV on Ni)", "program": "dft", "known_error": "On oxides and halides with a U in our tests, it told rightly whether a magnet has a net moment or is an antiferromagnet in 158 of 184, missed measured ordered moments by 0.3 μB on average, and gave an order to 10 of 11 that really have none. Its competing phases and elements may have used any of our builds. Put on one zero, their energies agreed within 0.13 meV per atom in nine of ten, but about one magnetic run in fifty ended in another state."}, "notes": ["The moments are spins alone, and a site's is that within a sphere whose radius is about 0.4 of its atom's shortest bond.", "The values with spin–orbit coupling rest on a further run, with no atom moved and the spins started along c. All the others leave it out.", "In our tests on oxides of divalent Mn or Ni, the gap in r²SCAN with a U was mostly too narrow, by up to 1.8 eV."], "caution": "Some of these results are doubtful; see the notes after them.", "structure": {"cell": {"a": 4.589, "c": 9.258}, "sites": [["Ni", "2a", 0, 0, 0], ["Pt", "2a", 0, 0, 0.3331], ["Te", "2a", 0, 0, 0.6684], ["O", "4c", 0.1898, 0.1898, 0.5045], ["O", "4c", 0.192, 0.192, 0.8293], ["O", "4c", 0.1992, 0.1992, 0.1665]], "relaxed_in": "r²SCAN+U (U = 2.4 eV on Ni)", "starting_structure": "a calculated one from the Alexandria database"}, "values": {"magnetic_order": "antiferromagnetic", "kind_of_order_is_decided_in_this_method": true, "net_moment_μB_per_formula_unit": 0.0, "site_moments_μB": {"Ni": [1.68, -1.68]}, "with_spin_orbit": {"sizes_of_spin_moments_μB": {"Ni": 1.68}}, "without_it_on_the_same_k_points": {"sizes_of_spin_moments_μB": {"Ni": 1.68}}, "list_of_orders": [{"order": "the ground state's order (spins opposed in half of the Ni–Ni pairs at 4.59 Å and half at 5.65 Å)", "energy_meV_per_magnetic_atom": -11.1}, {"order": "spins opposed in all of the Ni–Ni pairs at 4.59 Å and half at 5.65 Å", "energy_meV_per_magnetic_atom": -6.9}, {"order": "spins opposed in none of the Ni–Ni pairs at 4.59 Å and all at 5.65 Å", "energy_meV_per_magnetic_atom": -4.9}, {"order": "spins opposed in none of the Ni–Ni pairs at 4.59 Å and half at 5.65 Å", "energy_meV_per_magnetic_atom": -2.5}, {"order": "parallel spins", "energy_meV_per_magnetic_atom": 0}]}, "ground_state": {"method": "r²SCAN+U", "program": "dft", "energy_above_hull_meV_per_atom": 0}, "notes_on_the_results": {"notes": ["By their coarse meshes of k-points, the list's energies can be several meV off.", "Spins are opposed in half of the Ni–Ni pairs at 4.59 Å and in half at 5.65 Å. The spins form (100) layers 2.3 Å apart, two up and two down.", "This is the lowest state found from eight collinear starts. The list's distances and energies, per Ni, are from rougher runs with fewer k-points, on the structure relaxed from parallel spins. With the full k-points, and relaxed only where that promised a gain, this state lies 11.0 meV per Ni below parallel spins. Relaxing this order promised next to no gain, so its structure is the one to which the parallel start relaxed. The list leaves out the state without moments, which lies at +2049."]}}